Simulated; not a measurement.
{"what": "Modifying a surface, as before an etch: added F, on bare Cu(111)", "coverage": "18 F atoms in the cell, which is 27.3 per nm², or 3/2 for each (1×1) cell of the unreconstructed face", "series": "The coverage changes, through 1, 3, 4, 6, 9, 12 and 18 in the cell.", "method": "Plane-wave PAW DFT in our DFT code, with a smooth cutoff centred on 570 eV, a shifted 4×4 mesh, a dipole correction, and Gaussian smearing of 0.2 eV, extrapolated to zero. Slabs and gases were relaxed in r²SCAN+rVV10. RPBE and rev-vdW-DF2 are single points on the r²SCAN+rVV10 structures and lattice, and of those only rev-vdW-DF2 has dispersion. The cell keeps the untreated lattice, so a modified layer can be strained. Energies have no zero-point, thermal or spin–orbit terms, and none is a barrier. Each slab's energy had a search for lower electronic states, spin-polarised ones included. Each gas is the lowest of a few shapes, in each functional's own lowest spin, which needn't be the measured ground state.", "starting_surface": "Cu₆₀, over 65.9 Å². The slab was cut from the bulk crystal, with 5 atomic layers. The lowest 2 are held at the bulk's places.", "search": "Basin hopping with short anneals, on the learned potentials PET-MAD-XS and PET-MAD-S (1.6), which have no spin, tried 18,721 structures, with the added atoms on the surface, in its bonds and beneath it. From the lowest, 400 more were tried on another learned potential. The lowest structures on like materials and with other added elements were also tried here, first on a learned potential. The surface's own atoms could move, but none was added or lost. A structure didn't count if a molecule had come off, if two like added atoms had bonded, if one lay among the held atoms, or if it stood over 6 Å above the starting top. DFT calculated 20 of them and relaxed 6, with PET-MAD-S choosing the optimiser's steps. DFT ranked them without spin, apart from the few that had a search for lower states, and then tried 19 of the others again with spin. The lowest in this cell needn't be the real surface's form, nor one that it can reach.", "known_errors": "This kind's check against measurements passed for structures, and missed for energies and levels. In r²SCAN+rVV10, 25 bond lengths of adatoms on metals, Si and Ge were off by a mean 1.3% (0.03 Å), and the commonest site was right in all 30 layers, though for I on Ni(100) the lowest structure was a rebuilt one, and not the measured overlayer. It overbound H, O, Cl and I on metals by a mean 12% of the bond to the free atom (0.41 eV in 14 cases, against a mark of 8%), and by 28% in the four with a halogen. On those 14, rev-vdW-DF2 erred by 12% and RPBE by 5%. They take the lowest calculated coverage, which can be below the measured one. In r²SCAN+rVV10, eight changes of a work function, ionisation energy or electron affinity were off by a mean 38% (0.51 eV, against a mark of 25%), and 11 of 12 measured signs were right. The largest error was 87% (2.6 eV), for O on diamond, where the search found a rebuilt layer that the real surface needn't have. Against nine measured enthalpies of reactions among main-group gases, the bare electronic energies were off by a mean 2% (0.16 eV) in r²SCAN+rVV10, 8% in RPBE, 5% in rev-vdW-DF2 and 2% in HSE06. Against four of tungsten's fluorides, which also lack spin–orbit coupling, r²SCAN+rVV10 overbound by a mean 7% (0.9 eV). Removal energies haven't been checked against measurements, and aren't etch rates. They can jump by several eV between coverages, with how well the hole heals. Of about 1,600 whose remaining atoms another calculation also reached, a fifth were over 10% lower with the rest in its lowest known form. RPBE's removal energies can be far below the others'. In one test each on Si, TiN and HfO₂, relaxing the slabs in RPBE at its own volume raised them by 1, 5 and 19% (up to 0.65 eV), which closed under a fifth of that difference. A second search, twice as hard and from another seed, ended over 0.05 eV a cell above or below the first in 3 of 78 plain overlayers, and in 33 of 76 rebuilt layers. Those 33 differed by a median 3% of the mean reaction energy (0.04 eV), and four by over 10%. On the same structures and one k-point, VASP differed from our DFT code by a mean 0.7% in both 173 reaction energies (0.01 eV) and 100 removal energies (0.03 eV). Lower structures can still have been missed. A rebuilt layer's shift of levels depends on the structure that its search ended in, which all the methods share. In 76 such layers a second search moved it by a mean 22% (0.24 eV) in r²SCAN+rVV10, and by up to 2 eV, with a change of sign. It moved 78 plain overlayers' shifts by a mean 4%, and seven of those by 0.05 to 0.5 eV.", "doubts": ["Some of these results are doubtful; see the notes after them."], "lowest_structure_in_r²SCAN+rVV10": "Back bonds broken in the cell: 53. Added atoms that lie beneath a neighbour: 8. Atoms other than H, N, O, S and halogens that lie over 1.2 Å from the starting places that they best match: 9 Cu (up to 3.9 Å; 7 lifted by over 1.5 Å, and at most 3.6). With so many moved, another matching of the atoms could give far fewer broken and new bonds. New bonds among the surface's own atoms: 4 Cu–Cu.", "reaction_energies_eV (negative is downhill)": [{"reaction": "1/2 F₂(g) → F(surface)", "mean_from_the_starting_surface": {"r²SCAN+rVV10": -2.83, "RPBE": -2.19, "rev-vdW-DF2": -2.46}, "methods_on_its_sign": "they agree", "mean_from_12_to_18_in_the_cell": {"r²SCAN+rVV10": -2.72, "RPBE": -2.1, "rev-vdW-DF2": -2.36}}, {"reaction": "F(g) → F(surface)", "mean_from_the_starting_surface": {"r²SCAN+rVV10": -3.69, "RPBE": -3.17, "rev-vdW-DF2": -3.64}, "methods_on_its_sign": "they agree"}, {"reaction": "HF(g) → F(surface) + 1/2 H₂(g)", "mean_from_the_starting_surface": {"r²SCAN+rVV10": -0.02, "RPBE": 0.51, "rev-vdW-DF2": 0.25}, "methods_on_its_sign": "too near zero to tell"}], "taking_off_an_atom": {"about": "The energy to take one atom of the surface into the gas, alone or with ligands from within 5 Å. PET-MAD-S ranked up to 12 unlike atoms that have enough within that reach, mostly with only their own and the nearest others, and DFT relaxed what the easiest of those left behind. That had no further search, so each value is an upper bound on its reaction's energy in this cell. A lone atom was taken from a modified site. Bonds and moves are net changes, since a like atom can drop into the hole. Only these products were tried.", "from_this_surface": [{"leaves_as": "Cu(g)", "its_unpaired_electrons_in_r²SCAN+rVV10": 1, "energy_eV": {"r²SCAN+rVV10": 4.19, "RPBE": 3.68, "rev-vdW-DF2": 4.04}, "methods_on_the_sign": "they agree", "bonds_cut": {"Cu–F": 4}, "net_bonds_gained_by_the_rest": {"Cu–F": 3, "Cu–Cu": -1}, "atoms_tried": 7, "largest_move_of_the_rest_Å": 4.46}, {"leaves_as": "CuF(g)", "its_unpaired_electrons_in_r²SCAN+rVV10": 0, "energy_eV": {"r²SCAN+rVV10": 3.75, "RPBE": 2.31, "rev-vdW-DF2": 3.19}, "methods_on_the_sign": "they agree", "bonds_cut": {"Cu–F": 4}, "its_ligands": "It had 1 of its 1 ligand already.", "atoms_tried": 7, "largest_move_of_the_rest_Å": 1.53}, {"leaves_as": "CuF₂(g)", "its_unpaired_electrons_in_r²SCAN+rVV10": 1, "energy_eV": {"r²SCAN+rVV10": 3.52, "RPBE": 1.65, "rev-vdW-DF2": 2.62}, "methods_on_the_sign": "they agree", "bonds_cut": {"Cu–F": 4}, "net_bonds_gained_by_the_rest": {"Cu–F": -2, "Cu–Cu": -2}, "its_ligands": "It had 2 of its 2 ligands already.", "atoms_tried": 7, "largest_move_of_the_rest_Å": 1.41, "doubts": ["Some of these results are doubtful; see the notes after them."], "notes_on_the_results": {"doubts": ["In rev-vdW-DF2 the program warned of: unconfirmed state."]}}], "from_the_starting_surface": [{"leaves_as": "Cu(g)", "its_unpaired_electrons_in_r²SCAN+rVV10": 1, "energy_eV": {"r²SCAN+rVV10": 5.08, "RPBE": 3.77, "rev-vdW-DF2": 4.41}, "methods_on_the_sign": "they agree", "bonds_cut": {"Cu–Cu": 9}, "atoms_tried": 1, "largest_move_of_the_rest_Å": 0.04}]}, "the_modified_layer": {"about": "All in r²SCAN+rVV10, as means over each group. For the surface's own atoms, two numbers are the values before and after the modification. Bonds are judged by distance. A back bond joins two of the starting surface's atoms, other than H and terminal groups, and counts as broken once it's 25% longer or another atom has gone into it. ICOHP (more negative for a stronger covalent bond, and not a bond energy) and the bond order ICOBI come from our DFT code's own, still provisional projection, and compare only between bonds of the same elements. Bader's charges are left out where their basins are in doubt. Löwdin's depend on the projection, and show only trends.", "added_atoms": [{"atoms": "6 F, bonded to 3 Cu", "height_over_those_Å": 0.5, "Bader_charge_e": -0.72, "Löwdin_charge_e": -0.65, "F–Cu": {"length_Å": 2.031, "range_Å": [1.91, 2.35], "ICOHP_eV": -1.38, "ICOBI": 0.16}}, {"atoms": "4 F, bonded to 4 Cu, with at least one of those over 0.6 Å above it", "height_over_those_Å": 0.33, "Bader_charge_e": -0.75, "Löwdin_charge_e": -0.69, "F–Cu": {"length_Å": 2.153, "range_Å": [1.98, 2.44], "ICOHP_eV": -0.88, "ICOBI": 0.09}}, {"atoms": "4 F, bonded to 3 Cu, with at least one of those over 0.6 Å above it", "height_over_those_Å": 0.19, "Bader_charge_e": -0.73, "Löwdin_charge_e": -0.66, "F–Cu": {"length_Å": 2.027, "range_Å": [1.9, 2.26], "ICOHP_eV": -1.35, "ICOBI": 0.15}}, {"atoms": "4 F, bonded to 2 Cu", "height_over_those_Å": 0.46, "Bader_charge_e": -0.71, "Löwdin_charge_e": -0.65, "F–Cu": {"length_Å": 1.894, "range_Å": [1.86, 1.92], "ICOHP_eV": -2.01, "ICOBI": 0.24}}], "lowest_and_highest_added_atom_over_the_starting_top_Å": [-0.57, 3.77], "mean_distance_to_the_nearest_like_added_atom_Å": {"F": 2.61}, "the_surface's_atoms": [{"atoms": "4 Cu, bonded to 1 F of the added atoms", "rise_Å": 0.1, "Bader_charge_e": [0.02, 0.21], "change_of_Löwdin_charge_e": 0.12, "back_bonds_an_atom": {"before": 12.0, "kept": 9.5, "broken": 2.5, "new": {"Cu": 0.2}}, "kept_back_bonds": {"to": "Cu", "length_Å": [2.516, 2.563], "ICOHP_eV": [-0.84, -0.76], "ICOBI": [0.103, 0.105]}}, {"atoms": "2 Cu, bonded to 2 F of the added atoms", "rise_Å": -0.03, "Bader_charge_e": [0.0, 0.38], "change_of_Löwdin_charge_e": 0.29, "back_bonds_an_atom": {"before": 10.5, "kept": 6.5, "broken": 4.0, "new": {"Cu": 0.5}}, "kept_back_bonds": {"to": "Cu", "length_Å": [2.513, 2.542], "ICOHP_eV": [-0.82, -0.82], "ICOBI": [0.105, 0.123]}}, {"atoms": "4 Cu, bonded to 3 F of the added atoms", "rise_Å": -0.08, "Bader_charge_e": [-0.03, 0.57], "change_of_Löwdin_charge_e": 0.45, "back_bonds_an_atom": {"before": 9.0, "kept": 4.2, "broken": 4.8, "new": {"Cu": 1.0}}, "kept_back_bonds": {"to": "Cu", "length_Å": [2.51, 2.572], "ICOHP_eV": [-0.82, -0.83], "ICOBI": [0.117, 0.137]}}, {"atoms": "2 lifted Cu, bonded to 4 F of the added atoms", "rise_Å": 3.53, "Bader_charge_e": [-0.03, 1.3], "change_of_Löwdin_charge_e": 1.08, "size_of_the_Hirshfeld_moment_μB": [0, 0.65], "back_bonds_an_atom": {"before": 9.0, "kept": 0.5, "broken": 8.5}, "kept_back_bonds": {"to": "Cu", "length_Å": [2.518, 3.053], "ICOHP_eV": [-0.92, -0.03], "ICOBI": [0.135, 0.026]}}, {"atoms": "4 lifted Cu, bonded to 5 F of the added atoms", "rise_Å": 2.51, "Bader_charge_e": [-0.03, 1.31], "change_of_Löwdin_charge_e": 1.08, "size_of_the_Hirshfeld_moment_μB": [0, 0.64], "back_bonds_an_atom": {"before": 9.0, "kept": 1.0, "broken": 8.0}, "kept_back_bonds": {"to": "Cu", "length_Å": [2.518, 3.09], "ICOHP_eV": [-0.92, -0.04], "ICOBI": [0.134, 0.014]}}, {"atoms": "1 lifted Cu, bonded to 6 F of the added atoms", "rise_Å": 1.57, "Bader_charge_e": [-0.03, 1.34], "change_of_Löwdin_charge_e": 1.11, "size_of_the_Hirshfeld_moment_μB": [0, 0.67], "back_bonds_an_atom": {"before": 9.0, "kept": 0.0, "broken": 9.0}}], "broken_back_bonds_in_the_cell": 53, "the_cell's_net_and_summed_absolute_moments_μB": {"after": [5.75, 5.7]}}, "levels_eV": {"work_function_before_and_after": {"r²SCAN+rVV10": [4.95, 5.67], "RPBE": [4.66, 5.69], "rev-vdW-DF2": [5.06, 6.25]}, "its_change": {"r²SCAN+rVV10": 0.73, "RPBE": 1.03, "rev-vdW-DF2": 1.19}}, "other_structures": {"others_that_r²SCAN+rVV10_relaxed_to_within_0.01_to_0.2_eV_a_cell": 0, "some_with_other_sites_or_bonds (which needn't be the next lowest)": [{"r²SCAN+rVV10_energy_above_this_one_eV_a_cell": 0.21, "added_atoms": "8 F bonded to 2 Cu; 5 F bonded to 3 Cu, with at least one of those over 0.6 Å above it; 3 F bonded to 3 Cu; 1 F bonded to 2 Cu, with at least one of those over 0.6 Å above it; 1 F bonded to 4 Cu, with at least one of those over 0.6 Å above it. Broken bonds of the surface's own: 47."}]}, "structure": {"about": "Relaxed in r²SCAN+rVV10, in Cartesian Å, and without its 36 deepest atoms.", "cell": [[8.721, 0.0, 0.0], [-4.36, 7.553, 0.0], [0.0, 0.0, 28.0]], "added": ["F -1.26 6.65 13.97", "F 0.80 4.83 13.95", "F -1.38 2.81 13.93", "F 2.48 7.22 13.88", "F 4.69 1.07 13.80", "F 0.70 0.93 13.58", "F 2.47 2.79 13.54", "F 4.91 3.73 12.34", "F -3.11 6.48 11.89", "F 2.95 5.71 11.74", "F -0.62 5.72 11.44", "F 5.64 0.58 11.42", "F 2.90 1.12 11.37", "F 1.22 3.43 11.36", "F -1.52 3.05 11.36", "F 8.29 0.61 10.88", "F 3.54 3.59 9.83", "F -2.86 4.97 9.62"], "others": ["Cu 0.64 6.68 13.80", "Cu 0.49 2.97 13.65", "Cu 2.72 0.88 13.55", "Cu 4.00 6.98 12.79", "Cu 6.25 1.84 12.72", "Cu 3.11 3.52 11.77", "Cu -2.27 4.78 11.77", "Cu 2.34 6.80 10.16", "Cu 4.14 0.01 10.16", "Cu 1.52 0.30 10.12", "Cu 0.65 4.96 10.10", "Cu -0.11 2.46 10.01", "Cu 2.82 5.09 8.30", "Cu 2.87 2.43 8.25", "Cu -1.33 5.03 8.23", "Cu 5.05 6.36 8.23", "Cu 5.08 3.72 8.18", "Cu 0.74 6.36 8.18", "Cu 5.11 1.22 8.17", "Cu -1.46 7.55 8.10", "Cu 0.72 3.73 8.07", "Cu 0.72 1.27 8.06", "Cu 7.25 2.50 8.06", "Cu 7.29 0.04 8.04"]}, "notes_on_the_results": {"doubts": ["In rev-vdW-DF2 the program warned of: unconfirmed state."]}, "run_times": ["r²SCAN+rVV10 relaxation of the starting surface in our DFT code, with other functionals' single points (60 atoms): 831 s on 16 vCPUs (AMD EPYC).", "r²SCAN+rVV10 relaxations of a gas in our DFT code, with other functionals' single points, 7 runs (1 to 3 atoms): 29 to 1,851 s each on 8 vCPUs (AMD EPYC, Intel Xeon).", "relaxations with the treatment undone, on the learned potential PET-MAD-S (1.6): 25 s on 32 vCPUs (Intel Xeon 6975P-C).", "r²SCAN+rVV10 relaxations of the surfaces that products leave behind, in our DFT code, with other functionals' single points, 2 runs (59 to 75 atoms): 465 to 12,289 s each on 32 vCPUs (AMD EPYC, Intel Xeon).", "basin hopping on the learned potentials PET-MAD-XS and PET-MAD-S (1.6), 2 runs (78 atoms): 1,606 to 2,187 s each on 16 vCPUs (AMD EPYC, Intel Xeon).", "random changes to structures, with no calculation, 2 runs: 8 s each on 4 vCPUs (AMD EPYC).", "relaxations with a learned potential, and not DFT, 4 runs (78 atoms): 2 to 65 s each on one shared H100.", "r²SCAN+rVV10 relaxations of a coverage's candidates in our DFT code, with other functionals' single points, 2 runs (78 atoms): 9,958 to 12,833 s each on 32 vCPUs (AMD EPYC, Intel Xeon)."]}